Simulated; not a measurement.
{"formula": "MoCo3Ni4", "space_group": "I4/mmm", "property": "magnetic moments under pressure", "method": {"name": "r²SCAN, from cells of slightly less and more volume with the shape and atoms relaxed, at 0 K", "program": "dft", "known_error": "In our tests of r²SCAN on three strongly magnetic metals, the net moment's fall with pressure was within 12% of the measured one in two of them, but three times too small in YFe₂, and in 29 crystals whose d ln m/d ln V was 1 or more, another meta-GGA found no magnetic order in half, and typically differed by a factor of two in the rest."}, "notes": ["The remaining notes are on the crystal's structure and ground state.", "r²SCAN puts the magnetic metals Cr, Fe and Co too low in energy beside many of their compounds, so one that has been made can seem unstable, most of all where that element is among its competing phases.", "r²SCAN can give a metal moments that are too large, or that the real one lacks, and can choose the wrong order."], "values": {"log_moment_slope_with_log_volume": 1.15, "hydrostatic_bulk_modulus_GPa": 219}, "structure": {"cell": {"a": 3.483, "c": 14.736}, "sites": [["Mo", "2a", 0, 0, 0], ["Co", "2b", 0, 0, 0.5], ["Co", "4e", 0, 0, 0.2519], ["Ni", "8g", 0, 0.5, 0.1266]], "relaxed_in": "r²SCAN", "starting_structure": "a calculated one from the Alexandria database"}, "ground_state": {"method": "r²SCAN", "program": "dft", "energy_above_hull_meV_per_atom": 90, "magnetic_order": "ferromagnetic"}, "notes_on_the_results": {"notes": ["With 2% less and more volume (steps of 0.02 in ln V), and the shape and atoms relaxed, in the same magnetic order, the pressure changes by +4.59 and −4.15 GPa, which is a bulk modulus of 219 GPa. Each 1% of volume changes a by 0.34% and c by 0.33%.", "The integral of the spin density's size, which is 1.03 μB per atom, changes by −2.21% when squeezed and by +2.37% when stretched, so d ln m/d ln V is 1.15. The net moment changes by −0.129 and +0.148 μB per formula unit."]}, "run_times": {"this_property": ["r²SCAN relaxation in a fixed cell, 7 runs (8 atoms, 1,125 k-points, spin-polarised): from 21 s (1 step) to 44 s (3 steps) on 16 vCPUs (Intel Xeon), summing to 3.5 min."]}}